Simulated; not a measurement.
{"formula": "Zr2Rh2Al", "space_group": "Immm", "property": "electric field gradients and quadrupole couplings", "method": {"name": "r²SCAN", "program": "dft", "known_error": "In our tests on 74 crystals, 83 quadrupole couplings of various elements lay typically 10% from the measured ones, and within 25% four times in five, though small ones can be far off."}, "notes": ["The gradients are for atoms at rest. Vzz is the tensor's principal value of largest size. A coupling is the size of eQVzz/h, for the isotope's tabulated quadrupole moment Q (Stone, IAEA, INDC(NDS)-0833, 2021)."], "caution": "Some of these results are doubtful; see the notes after them.", "values": {"sites": {"Zr": {"Vzz_1e21_V_per_m2": -1.44, "asymmetry": 0.36, "isotope": "91Zr", "quadrupole_coupling_size_MHz": 6.11, "highest_NQR_line_MHz": 1.79}, "Rh": {"Vzz_1e21_V_per_m2": 11.5, "asymmetry": 0.57}, "Al": {"Vzz_1e21_V_per_m2": 3.99, "asymmetry": 0.72, "Vzz_axis": "along c", "isotope": "27Al", "quadrupole_coupling_size_MHz": 14.2, "highest_NQR_line_MHz": 3.92}}}, "structure": {"cell": {"a": 4.172, "b": 5.533, "c": 7.709}, "sites": [["Zr", "4i", 0, 0, 0.2999], ["Rh", "4g", 0, 0.2607, 0], ["Al", "2b", 0, 0.5, 0.5]], "relaxed_in": "r²SCAN", "starting_structure": "a calculated one from the Alexandria database"}, "ground_state": {"method": "r²SCAN", "program": "dft", "energy_above_hull_meV_per_atom": 47, "magnetic_order": "none"}, "notes_on_the_results": {"notes": ["By Löwdin's projections, Al's p orbital along the axis of Vzz holds 0.75 electrons, and the two across it 0.85 each on average. These counts move charge from anions to cations, so they compare only between sites with like neighbours, and to about 0.03 electron. In our tests an imbalance of under 0.2 electron followed the gradient poorly.", "At Zr and Rh, a coarser mesh of k-points may change the gradient by up to a quarter, or by 0.04 × 10²¹ V/m² where it is small."]}, "run_times": {"this_property": ["r²SCAN single point with electric field gradients (5 atoms, 4,800 k-points): 13 s on 16 vCPUs (AMD EPYC).", "r²SCAN single point with electric field gradients (5 atoms, 2,025 k-points): 20 s on 4 vCPUs (AMD EPYC).", "r²SCAN single point (5 atoms, 1,152 k-points): 19 s on 4 vCPUs (AMD EPYC).", "Together these used 6.1 vCPU-minutes."]}}